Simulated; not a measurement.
{"formula": "Sc5Ni2Ru", "space_group": "I4/mcm", "property": "Bader charges", "method": {"name": "r²SCAN, with Bader's analysis of the density", "program": "our DFT code", "known_error": "In our tests on over 100 crystals, our DFT code's and VASP's mean charges of an element differed by 0.01 e in the median, and by about 0.3 e at most, in perchlorates, where our DFT code's match a calculation with all the electrons."}, "notes": ["Sites are numbered by element in the order of the structure's list, and are given only where an element's atoms differ by 0.05 e or more.", "A Bader charge is not an oxidation state: in a salt it's usually smaller, and in an alloy it also counts how the atoms share the space.", "Our own script averages the atoms' charges, and gives any maximum of the density on a bond between two like atoms of a non-metal or metalloid to those atoms.", "Electrons between the atoms, as in an electride, count as an atom's unless the density has a maximum there."], "values": {"mean_charges_e": {"Sc": 1.38, "Ni": -1.81, "Ru": -3.28}, "charges_of_unlike_sites_e": {"Sc1": 1.34, "Sc2": 1.39}, "mean_basin_volumes_Å3": {"Sc": 12.6, "Ni": 23.2, "Ru": 38.1}}, "structure": {"cell": {"a": 6.515, "c": 13.891}, "sites": [["Sc", "4c", 0, 0, 0], ["Sc", "16l", 0.1764, 0.6764, 0.1479], ["Ni", "8h", 0.3777, 0.8777, 0], ["Ru", "4a", 0, 0, 0.25]], "relaxed_in": "r²SCAN", "starting_structure": "a calculated one from the Alexandria database"}, "ground_state": {"method": "r²SCAN", "program": "our DFT code", "energy_above_hull_meV_per_atom": 17, "magnetic_order": "none"}, "run_times": {"this_property": ["Our DFT code, r²SCAN single point with Bader charges (16 atoms, 392 k-points): 17 s on 16 vCPUs (AMD EPYC)."]}}